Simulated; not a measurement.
{"formula": "La3IrAu2", "space_group": "C2/m", "property": "Bader charges", "method": {"name": "r²SCAN, with Bader's analysis of the density", "program": "our DFT code", "known_error": "In our tests on over 100 crystals, our DFT code's and VASP's mean charges of an element differed by 0.01 e in the median, and by about 0.3 e at most, in perchlorates, where our DFT code's match a calculation with all the electrons."}, "notes": ["A Bader charge is not an oxidation state: in a salt it's usually smaller, and in an alloy it also counts how the atoms share the space.", "Our own script averages the atoms' charges, and gives any maximum of the density on a bond between two like atoms of a non-metal or metalloid to those atoms.", "Electrons between the atoms, as in an electride, count as an atom's unless the density has a maximum there.", "The values leave out spin–orbit coupling."], "structure": {"cell": {"a": 7.486, "b": 12.859, "c": 7.542, "beta": 108.9}, "sites": [["La", "4i", 0.2831, 0, 0.7806], ["La", "8j", 0.2439, 0.3221, 0.7666], ["Ir", "4g", 0, 0.3309, 0], ["Au", "2a", 0, 0, 0], ["Au", "2d", 0, 0.5, 0.5], ["Au", "4h", 0, 0.1524, 0.5]], "relaxed_in": "r²SCAN", "starting_structure": "a calculated one from the Alexandria database"}, "values": {"mean_charges_e": {"La": 1.5, "Ir": -1.9, "Au": -1.3}, "mean_basin_volumes_Å3": {"La": 22.9, "Ir": 33.0, "Au": 34.9}}, "ground_state": {"method": "r²SCAN", "program": "our DFT code", "energy_above_hull_meV_per_atom": 33, "magnetic_order": "none"}, "run_times": {"this_property": ["Our DFT code, r²SCAN single point with Bader charges (12 atoms, 256 k-points): 30 s on 16 vCPUs (AMD EPYC)."]}}